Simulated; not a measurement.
{"formula": "GeSe", "space_group": "Pnma", "property": "point defect", "of": {"defect": "Ge vacancy"}, "method": {"name": "r²SCAN+rVV10 supercell at one k-point, searched from several starting structures in PBEsol, corrected for its size, and set against HSE06's band edges, with the energies of the states that are stable or nearly so from a larger supercell of 96 atoms", "program": "VASP 6.6.1, with our DFT code for the band edges and the permittivity, and pydefect 0.10.1 for the correction", "known_error": "This sort of defect wasn't checked systematically, but donors' levels deeper than 0.1 eV were 0.4 eV from measured ones on average, and anion vacancies' 0.6 eV; formation energies were 0.5 eV off for Schottky and Frenkel pairs, nearly all in halides, and a like calculation of neutral oxygen vacancies was 0.8 eV off; those tests had no larger supercell."}, "notes": ["Charges from +2 to −2 were calculated, in a supercell of 48 atoms whose images lie 9.9 Å apart. There, at one mean-value k-point, away from Γ, VASP relaxed 27 defect structures with PBEsol, and then, with r²SCAN+rVV10, the best at each charge that the defect held. A relaxation stops, often at its first step in the second functional, once it is predicted to gain under 4 meV more in the first or 8 meV in the second, and that gain is counted. One that runs out of steps may have up to 50 meV left. The size correction (after Kumagai and Oba) uses a static permittivity of 17 to 22 by axis.", "Only the nearest neighbours are listed, so longer bonds may be left out.", "The remaining notes are on the crystal's structure and ground state.", "A real form can lie above another if it is made at high pressure or temperature. DFT can also misrank two forms, as r²SCAN puts rutile above anatase, and hcp Co above bcc."], "caution": "Some of these results are doubtful; see the notes after them.", "structure": {"cell": {"a": 10.957, "b": 3.798, "c": 4.547}, "sites": [["Ge", "4c", 0.1242, 0.25, 0.1164], ["Se", "4c", 0.3518, 0.25, 0.9896]], "relaxed_in": "r²SCAN+rVV10", "starting_structure": "a measured one from the Crystallography Open Database"}, "values": {"host_band_gap_eV": 1.36, "stable_charges": null, "transition_levels": [{"charges": "0/-2", "above_valence_band_eV": null, "below_conduction_band_eV": null}], "formation_energy_with_fermi_level_at_valence_band_top_eV": {"+2": 1.77, "+1": 2.18, "0": null, "-1": 1.64, "-2": 1.81}, "formation_energy_with_fermi_level_in_mid_gap_eV": 0.45, "growth_for_these_energies": {"favours_the_defect": "most", "chemical_potentials_from_elements_at_0_K_eV": {"Ge": 0.0}, "in_equilibrium_with": ["the phases into which the crystal would decompose, in its place", "elemental Ge"]}}, "ground_state": {"method": "r²SCAN+rVV10", "program": "our DFT code", "energy_above_hull_meV_per_atom": 29, "magnetic_order": "none"}, "notes_on_the_results": {"notes": ["Aligned by the mean electrostatic potential, HSE06's valence-band top lies 0.13 eV below r²SCAN+rVV10's, and its conduction-band bottom 0.20 eV above r²SCAN+rVV10's, whose gap is 1.02 eV with the supercell's settings. Unless it is said below, a deep level stays put while those edges move, so its depth changes by that edge's shift.", "With r²SCAN+rVV10, VASP also relaxed the states that are stable or nearly so in a larger supercell, of 96 atoms whose images lie 14.2 Å apart, and corrected them likewise. That changed their energies by +0.18 eV at +2, +0.14 eV at −1 and −0.02 eV at −2. The results include those changes, while the structures, the relaxation that follows a capture and the energy of any state that wasn't run there are the first cell's. Counting from the valence-band top, the first cell alone gave (0/−1) at 0.21 eV; (−1/−2) at 0.33 eV. Not all of that is settled.", "Not every state passed its checks in the larger supercell: at a charge of 0, a carrier that was held in the first cell didn't stay localised there. So that cell gives no settled energy at a charge of 0. Any figure for that charge is only rough, and takes its change from the nearest states that passed, as +0.14 eV at 0. That leaves the list of stable charges and the level (0/−2) unsettled.", "It isn't known whether the defect can turn positive.", "At a charge of −2, its 3 nearest Se (at first 2.56 Å away) move by up to 0.1 Å outwards and 0.3 Å inwards. At a charge of 0, its 3 nearest Se (at first 2.56 Å away) move by up to 0.1 Å outwards and 0.4 Å inwards, and two Se have formed a bond of 2.67 Å.", "At a charge of +2 it or the atoms near it can rearrange, but the best such structure that was found seems to miss being stable by 0.33 eV (which isn't settled) where it comes nearest: one Se atom nearby moves 2.3 Å, into the empty site, and then has 2 Se at 2.37 Å.", "These energies put the crystal 13 meV per atom above its competing phases of other formulas, which is within the functional's error, so it is taken as level with them, which narrows the chemical potentials' range or fixes them.", "The following capture's numbers are only for information, and aren't settled, since the energy of one of its two charges isn't. At a charge of 0 the defect can capture an electron from the conduction-band bottom, which frees 1.15 eV. The atoms then move, and give 0.50 eV to phonons, so the emission peaks at 0.65 eV. By the forces that set off that motion, the phonons' mean energy is 14 meV, and so the Huang–Rhys factor is 37. That makes the band 0.20 eV wide at half its height in the cold, and 0.38 eV at 300 K. The two states' parabolas cross 0.21 eV up, which is the classical barrier to capture without light. Any error in HSE06's gap passes into these energies. This capture is at the level (0/−1), 0.21 eV above the valence-band top and 1.15 eV below the conduction-band bottom. That isn't among the levels above, since the state at a charge of −1 seems to miss being stable by 0.02 eV (which isn't settled) where it comes nearest. In that state, with one unpaired electron and 30% of the atoms' spin on three Se, its 3 nearest Se (at first 2.56 Å away) move by up to 0.3 Å inwards.", "At a charge of +2 at least one starting structure didn't settle, or rearranged the whole cell, and is left out. At a charge of 0 or above, the vacancy's holes can bond the anions around it in many ways. So further starting structures brought those anions together, or moved one towards the empty site. The most promising new structures, if any, were also relaxed in r²SCAN+rVV10, and count where it finds them clearly lower. A still lower one isn't ruled out.", "This method gives each carrier all of its band edge's move from r²SCAN to HSE06, or none of it, though a carrier may really take a part. Carriers that several atoms near the defect share, or that spread widely only in the larger supercell, are given none, which may leave the calculated state too low at a charge of 0. Carriers in a wide orbital are given all of it, which raises the calculated state by 0.1 eV at a charge of −1, and may be too much. So the energy at a charge of 0 turns on that, and isn't settled. That leaves the same results unsettled.", "These numbers aren't settled, and are only for information. The charges that came out stable are 0 and −2. With the Fermi level at the valence-band top, the formation energy came out at 1.44 eV at a charge of 0. Counted from the valence-band top, the runs put the level (0/−2) at 0.19 eV.", "With the Fermi level less than 0.45 eV below the conduction-band bottom its energy is below zero, so it would form until it had pushed the Fermi level back.", "The remaining notes are on the crystal's structure and ground state.", "The crystal lies 29 meV per atom above another structure of this formula, one from Alexandria in space group R-3m.", "At its size, the gap in r²SCAN+rVV10 is typically 20 to 40% too narrow, by our tests, and can be under half the real one."]}, "run_times": {"this_property": ["Our DFT code, r²SCAN single point, 2 runs (8 atoms): 8 s (60 k-points) and 13 s (210 k-points) on 4 vCPUs (AMD EPYC).", "Our DFT code, r²SCAN single point with band energies, 3 runs (8 atoms): from 5 s (120 k-points, bands at 4 k-points) to 14 s (60 k-points, bands at 84 k-points) on 4 vCPUs (AMD EPYC), summing to 28 s.", "Our DFT code, HSE06 single point with band energies (8 atoms, 108 k-points, bands at 6 k-points): 1.9 min on 16 vCPUs (AMD EPYC).", "Our DFT code, r²SCAN DFPT Γ-point phonons, permittivity and Born charges with their ground state (8 atoms, 120 k-points, 576-point k-mesh for the density and further k-points of its own for the field's response): 93 s on 16 vCPUs (AMD EPYC).", "pydefect, finite-size charge corrections, 27 runs: 2 to 3 s each on 4 vCPUs, summing to 58 s.", "Its runs, timed or not, include those on the perfect crystal, and any on an element, but not those behind its hull of competing phases."]}}